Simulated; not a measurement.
{"formula": "Sr4InGa3", "space_group": "Pmm2", "property": "plasma frequency and Fermi velocity", "method": {"name": "r²SCAN", "program": "The DFT code and BoltzTraP2 26.3.1", "known_error": "In our tests on 28 metals, its plasma frequencies missed the measured ones by 13% in the median and were mostly too high, most of all in the magnets Fe and FeSn, at 1.7 and 2.6 times the measured."}, "notes": ["BoltzTraP2 interpolated the bands from 946 irreducible k-points. The sums over the Fermi surface are at 300 K, without spin–orbit coupling. The plasma frequency is Drude's, unscreened. All electrons are taken to have one mean free path λ, which isn't calculated. Correlations that make electrons heavier are left out."], "structure": {"cell": {"a": 4.491, "b": 4.848, "c": 11.989}, "sites": [["Sr", "1a", 0, 0, 0], ["Sr", "1b", 0, 0.5, 0.4877], ["Sr", "1c", 0.5, 0, 0.2747], ["Sr", "1d", 0.5, 0.5, 0.7798], ["In", "1a", 0, 0, 0.6993], ["Ga", "1b", 0, 0.5, 0.1912], ["Ga", "1c", 0.5, 0, 0.5625], ["Ga", "1d", 0.5, 0.5, 0.0821]], "relaxed_in": "r²SCAN", "starting_structure": "a calculated one from the Alexandria database"}, "values": {"plasma_frequency_eV": 2.75, "rms_fermi_velocity_1e5_m_per_s": 3.66, "resistivity_times_mean_free_path_1e-16_ohm_m2": 25.4, "lowest_plasma_frequency_eV": 1.18, "highest_plasma_frequency_eV": 3.57, "resistivity_times_mean_free_path_along_best_axis_1e-16_ohm_m2": 15.9, "resistivity_times_mean_free_path_along_worst_axis_1e-16_ohm_m2": 114}, "ground_state": {"method": "r²SCAN", "program": "dft", "energy_above_hull_meV_per_atom": 35, "magnetic_order": "none"}, "notes_on_the_results": {"notes": ["The plasma frequency is 3.57 eV along a, 2.92 along b and 1.18 along c, with a root mean square of 2.75. On their own k-mesh, these sums have 0.71 states per eV and atom at the Fermi level.", "The resistivity times λ is 15.9 × 10⁻¹⁶ Ω m² along a, 21.4 along b and 114 along c, with a harmonic mean of 25.4."]}, "run_times": {"this_property": ["r²SCAN single point with band energies (8 atoms, 160 k-points, bands at 64 k-points): 26 s on 4 vCPUs (AMD EPYC).", "r²SCAN single point with band energies, 6 runs (8 atoms, 160 k-points): from 12 s (bands at 150 k-points) to 35 s (bands at 946 k-points) on 16 vCPUs (AMD EPYC), summing to 2.1 min.", "BoltzTraP2, band interpolation and Boltzmann transport, 4 runs (8 atoms, 6 bands): from 3 s (150 irreducible k-points) to 8 s (946 irreducible k-points) on 4 vCPUs (AMD EPYC), summing to 19 s.", "Together these used 36 vCPU-minutes."]}}